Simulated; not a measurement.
{"formula": "Cs2PuS3", "space_group": "P2_1/m", "property": "magnetic ground state among collinear orders", "method": {"name": "r²SCAN+rVV10", "program": "dft", "known_error": "On compounds of Ce, Yb and the actinides in our tests, it told rightly whether a magnet has a net moment or is an antiferromagnet in 29 of 41, and gave moments to 30 of 43 that have no magnetic order."}, "notes": ["The moments are spins alone, and a site's is that within a sphere whose radius is about 0.4 of its atom's shortest bond.", "A label such as S1 counts that element's sites, in the structure's order.", "The values with spin–orbit coupling rest on a further run, with no atom moved and the spins started along c. All the others leave it out. A small change in an actinide's spin doesn't show that the coupling matters little.", "A partly filled 5f shell has several states in r²SCAN, and a calculation can end in one that is up to 0.1 eV per atom above the lowest, with another gap and another ranking of the magnetic orders.", "The moments on plutonium are the spins alone, without the orbital moment, which opposes the spin and is usually as large or larger. The real moments on plutonium, and their order, may be quite different, or they may vanish.", "r²SCAN puts the filled 5f levels of plutonium too high and the empty ones too low, so the real gap may be much wider than r²SCAN's.", "With spin–orbit coupling a gap in r²SCAN+rVV10 is usually too narrow, so it needn't be nearer the real one than the gap without."], "caution": "Some of these results are doubtful; see the notes after them.", "structure": {"cell": {"a": 8.403, "b": 4.193, "c": 10.988, "beta": 95.6}, "sites": [["Cs", "2e", 0.0776, 0.25, 0.147], ["Cs", "2e", 0.7563, 0.25, 0.5239], ["Pu", "2e", 0.4174, 0.25, 0.8389], ["S", "2e", 0.1507, 0.25, 0.7048], ["S", "2e", 0.4624, 0.25, 0.2814], ["S", "2e", 0.6776, 0.25, 0.0172]], "relaxed_in": "r²SCAN+rVV10", "starting_structure": "a guess, made by putting other elements into another crystal's structure, and relaxing or resizing it with learned potentials"}, "values": {"magnetic_order": "ferromagnetic", "kind_of_order_is_decided_in_this_method": false, "net_moment_μB_per_formula_unit": 4.0, "magnetisation_T": 0.24, "site_moments_μB": {"Pu": 4.0, "S1": -0.11, "S2": -0.08, "S3": -0.11}, "with_spin_orbit": {"sizes_of_spin_moments_μB": {"Pu": 3.79}, "net_spin_moment_μB_per_formula_unit": 3.86}, "without_it_on_the_same_k_points": {"sizes_of_spin_moments_μB": {"Pu": 4.0}, "net_spin_moment_μB_per_formula_unit": 4.0}, "list_of_orders": [{"order": "parallel spins", "energy_meV_per_magnetic_atom": 0}, {"order": "spins opposed in none of the Pu–Pu pairs at 4.19 Å, all at 7.99 Å and none at 8.40 Å", "energy_meV_per_magnetic_atom": 0.0}, {"order": "spins opposed in none of the Pu–Pu pairs at 4.19 Å, all at 7.99 Å and all at 8.40 Å", "energy_meV_per_magnetic_atom": 0.2}, {"order": "spins opposed in none of the Pu–Pu pairs at 4.19 Å, none at 7.99 Å and all at 8.40 Å", "energy_meV_per_magnetic_atom": 0.2}, {"order": "spins opposed in all of the Pu–Pu pairs at 4.19 Å, half at 7.99 Å and none at 8.40 Å", "energy_meV_per_magnetic_atom": 11.8}]}, "ground_state": {"method": "r²SCAN+rVV10", "program": "dft", "energy_above_hull_meV_per_atom": 0}, "notes_on_the_results": {"notes": ["By their coarse meshes of k-points, the list's energies can be several meV off.", "The magnetic order is undecided, since the lowest states are too close to rank with confidence. One of them has opposed spins and no net moment, and the values are for another.", "This is the lowest state found from 11 collinear starts. The list's distances and energies, per Pu, are from rougher runs with fewer k-points, on the structure relaxed from parallel spins. With the full k-points, and relaxed only where that promised a gain, the best other state lies within 0.1 meV per Pu of it. In the rougher runs, an opposed order at +0.2 meV per Pu has a gap in r²SCAN+rVV10 that is 0.06 eV wider than parallel spins'. The list leaves out further states, from +5.3 up."]}}